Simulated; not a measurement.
{"formula": "NaSrP3O9", "space_group": "P-1", "property": "infrared spectrum", "method": {"name": "r²SCAN, from the harmonic vibrations at Γ and the Born charges", "program": "dft", "known_error": "In our tests of r²SCAN on 200 measured infrared and Raman lines of 41 crystals, half of the frequencies were within 1.6% and nine in ten within 7%, soft ones worst, but no intensity was compared with a measurement."}, "notes": ["By symmetry, the optical modes are 42Ag, seen in Raman spectra alone; and 39Au, seen in infrared spectra alone.", "Only a few kinds of bond are examined in naming a mode's motion, so it may also stretch others.", "The lines are at their harmonic, transverse frequencies. Stability away from Γ wasn't calculated. Intensities are areas, averaged over directions and for a mole of the formula as it's written. A relative one has the largest as 100, and is null where symmetry forbids the line. Only the main shares of the kinetic energy are given.", "The remaining notes are on the crystal's structure and ground state.", "The gap in r²SCAN is typically 20 to 30% too narrow, by our tests."], "values": {"infrared_active_lines": 39, "strongest_line_cm-1": 877, "its_intensity_km_per_mol": 1548, "total_intensity_km_per_mol": 8780, "highest_polar_longitudinal_frequency_cm-1": 1334, "lines": [{"frequency_cm-1": 78, "symmetry": "Ag", "relative_intensity": null, "raman_active": true, "kinetic_energy": "O 58%, P 33%"}, {"frequency_cm-1": 84, "symmetry": "Ag", "relative_intensity": null, "raman_active": true, "kinetic_energy": "O 49%, P 27%, Sr 21%"}, {"frequency_cm-1": 90, "symmetry": "Ag", "relative_intensity": null, "raman_active": true, "kinetic_energy": "O 46%, Sr 37%"}, {"frequency_cm-1": 94, "symmetry": "Au", "relative_intensity": 0, "raman_active": false, "kinetic_energy": "O 45%, Na 34%"}, {"frequency_cm-1": 100, "symmetry": "Au", "relative_intensity": 0, "raman_active": false, "kinetic_energy": "O 59%, Na 23%"}, {"frequency_cm-1": 109, "symmetry": "Ag", "relative_intensity": null, "raman_active": true, "kinetic_energy": "O 47%, Sr 34%, P 17%"}, {"frequency_cm-1": 116, "symmetry": "Ag", "relative_intensity": null, "raman_active": true, "kinetic_energy": "Sr 38%, O 35%"}, {"frequency_cm-1": 118, "symmetry": "Ag", "relative_intensity": null, "raman_active": true, "kinetic_energy": "O 46%, Sr 27%, Na 16%"}, {"frequency_cm-1": 124, "symmetry": "Au", "relative_intensity": 3, "raman_active": false, "kinetic_energy": "O 55%, Sr 25%"}, {"frequency_cm-1": 129, "symmetry": "Ag", "relative_intensity": null, "raman_active": true, "kinetic_energy": "O 37%, Sr 26%, Na 23%"}, {"frequency_cm-1": 136, "symmetry": "Au", "relative_intensity": 8, "raman_active": false, "kinetic_energy": "O 42%, Na 34%"}, {"frequency_cm-1": 140, "symmetry": "Au", "relative_intensity": 2, "raman_active": false, "kinetic_energy": "Sr 43%, O 34%"}, {"frequency_cm-1": 145, "symmetry": "Ag", "relative_intensity": null, "raman_active": true, "kinetic_energy": "Na 45%, O 37%"}, {"frequency_cm-1": 156, "symmetry": "Ag", "relative_intensity": null, "raman_active": true, "kinetic_energy": "O 58%, Sr 19%, P 19%"}, {"frequency_cm-1": 164, "symmetry": "Au", "relative_intensity": 5, "raman_active": false, "kinetic_energy": "O 43%, Sr 41%"}, {"frequency_cm-1": 166, "symmetry": "Ag", "relative_intensity": null, "raman_active": true, "kinetic_energy": "O 58%, Sr 25%"}, {"frequency_cm-1": 169, "symmetry": "Au", "relative_intensity": 2, "raman_active": false, "kinetic_energy": "O 62%, Sr 23%"}, {"frequency_cm-1": 169, "symmetry": "Ag", "relative_intensity": null, "raman_active": true, "kinetic_energy": "O 76%"}, {"frequency_cm-1": 178, "symmetry": "Au", "relative_intensity": 0, "raman_active": false, "kinetic_energy": "O 80%"}, {"frequency_cm-1": 190, "symmetry": "Ag", "relative_intensity": null, "raman_active": true, "kinetic_energy": "O 69%, Na 22%"}, {"frequency_cm-1": 194, "symmetry": "Au", "relative_intensity": 2, "raman_active": false, "kinetic_energy": "O 73%, P 16%"}, {"frequency_cm-1": 201, "symmetry": "Ag", "relative_intensity": null, "raman_active": true, "kinetic_energy": "Na 42%, O 41%"}, {"frequency_cm-1": 205, "symmetry": "Au", "relative_intensity": 8, "raman_active": false, "kinetic_energy": "O 58%, Na 18%"}, {"frequency_cm-1": 208, "symmetry": "Ag", "relative_intensity": null, "raman_active": true, "kinetic_energy": "O 51%, Sr 32%"}, {"frequency_cm-1": 215, "symmetry": "Au", "relative_intensity": 7, "raman_active": false, "kinetic_energy": "Na 44%, O 32%, Sr 16%"}, {"frequency_cm-1": 217, "symmetry": "Au", "relative_intensity": 2, "raman_active": false, "kinetic_energy": "O 86%"}, {"frequency_cm-1": 218, "symmetry": "Ag", "relative_intensity": null, "raman_active": true, "kinetic_energy": "O 73%"}, {"frequency_cm-1": 242, "symmetry": "Au", "relative_intensity": 3, "raman_active": false, "kinetic_energy": "O 50%, Na 33%, P 15%"}, {"frequency_cm-1": 249, "symmetry": "Ag", "relative_intensity": null, "raman_active": true, "kinetic_energy": "O 49%, Na 38%"}, {"frequency_cm-1": 276, "symmetry": "Ag", "relative_intensity": null, "raman_active": true, "kinetic_energy": "O 54%, Na 30%"}, {"frequency_cm-1": 278, "symmetry": "Au", "relative_intensity": 0, "raman_active": false, "kinetic_energy": "O 44%, Na 38%"}, {"frequency_cm-1": 304, "symmetry": "Ag", "relative_intensity": null, "raman_active": true, "kinetic_energy": "O 94%"}, {"frequency_cm-1": 306, "symmetry": "Au", "relative_intensity": 2, "raman_active": false, "kinetic_energy": "O 92%"}, {"frequency_cm-1": 317, "symmetry": "Ag", "relative_intensity": null, "raman_active": true, "kinetic_energy": "O 86%"}, {"frequency_cm-1": 317, "symmetry": "Au", "relative_intensity": 0, "raman_active": false, "kinetic_energy": "O 85%"}, {"frequency_cm-1": 333, "symmetry": "Ag", "relative_intensity": null, "raman_active": true, "kinetic_energy": "O 91%"}, {"frequency_cm-1": 339, "symmetry": "Au", "relative_intensity": 0, "raman_active": false, "kinetic_energy": "O 92%"}, {"frequency_cm-1": 377, "symmetry": "Au", "relative_intensity": 1, "raman_active": false, "kinetic_energy": "O 84%, P 15%"}, {"frequency_cm-1": 380, "symmetry": "Ag", "relative_intensity": null, "raman_active": true, "kinetic_energy": "O 86%"}, {"frequency_cm-1": 388, "symmetry": "Ag", "relative_intensity": null, "raman_active": true, "kinetic_energy": "O 75%, P 22%"}, {"frequency_cm-1": 390, "symmetry": "Au", "relative_intensity": 2, "raman_active": false, "kinetic_energy": "O 79%, P 20%"}, {"frequency_cm-1": 428, "symmetry": "Ag", "relative_intensity": null, "raman_active": true, "kinetic_energy": "O 83%, P 16%"}, {"frequency_cm-1": 435, "symmetry": "Au", "relative_intensity": 0, "raman_active": false, "kinetic_energy": "O 86%"}, {"frequency_cm-1": 451, "symmetry": "Au", "relative_intensity": 21, "raman_active": false, "kinetic_energy": "O 75%, P 24%"}, {"frequency_cm-1": 454, "symmetry": "Ag", "relative_intensity": null, "raman_active": true, "kinetic_energy": "O 77%, P 22%"}, {"frequency_cm-1": 465, "symmetry": "Au", "relative_intensity": 64, "raman_active": false, "kinetic_energy": "O 64%, P 36%"}, {"frequency_cm-1": 475, "symmetry": "Ag", "relative_intensity": null, "raman_active": true, "kinetic_energy": "O 66%, P 34%"}, {"frequency_cm-1": 498, "symmetry": "Ag", "relative_intensity": null, "raman_active": true, "kinetic_energy": "O 74%, P 26%"}, {"frequency_cm-1": 505, "symmetry": "Au", "relative_intensity": 5, "raman_active": false, "kinetic_energy": "O 76%, P 24%"}, {"frequency_cm-1": 519, "symmetry": "Au", "relative_intensity": 10, "raman_active": false, "kinetic_energy": "O 74%, P 25%"}, {"frequency_cm-1": 531, "symmetry": "Ag", "relative_intensity": null, "raman_active": true, "kinetic_energy": "O 66%, P 34%"}, {"frequency_cm-1": 535, "symmetry": "Au", "relative_intensity": 0, "raman_active": false, "kinetic_energy": "O 70%, P 30%"}, {"frequency_cm-1": 537, "symmetry": "Ag", "relative_intensity": null, "raman_active": true, "kinetic_energy": "O 80%, P 20%"}, {"frequency_cm-1": 554, "symmetry": "Au", "relative_intensity": 2, "raman_active": false, "kinetic_energy": "O 80%, P 20%"}, {"frequency_cm-1": 557, "symmetry": "Ag", "relative_intensity": null, "raman_active": true, "kinetic_energy": "O 81%, P 19%"}, {"frequency_cm-1": 573, "symmetry": "Au", "relative_intensity": 6, "raman_active": false, "kinetic_energy": "O 79%, P 21%"}, {"frequency_cm-1": 578, "symmetry": "Ag", "relative_intensity": null, "raman_active": true, "kinetic_energy": "O 77%, P 22%"}, {"frequency_cm-1": 693, "symmetry": "Au", "relative_intensity": 11, "raman_active": false, "kinetic_energy": "O 61%, P 39%"}, {"frequency_cm-1": 710, "symmetry": "Ag", "relative_intensity": null, "raman_active": true, "kinetic_energy": "O 64%, P 36%"}, {"frequency_cm-1": 731, "symmetry": "Au", "relative_intensity": 15, "raman_active": false, "kinetic_energy": "P 68%, O 32%"}, {"frequency_cm-1": 734, "symmetry": "Ag", "relative_intensity": null, "raman_active": true, "kinetic_energy": "P 68%, O 32%"}, {"frequency_cm-1": 763, "symmetry": "Ag", "relative_intensity": null, "raman_active": true, "kinetic_energy": "P 54%, O 46%", "motion": "stretches P–O"}, {"frequency_cm-1": 765, "symmetry": "Au", "relative_intensity": 3, "raman_active": false, "kinetic_energy": "P 54%, O 46%"}, {"frequency_cm-1": 876, "symmetry": "Ag", "relative_intensity": null, "raman_active": true, "kinetic_energy": "O 84%, P 16%", "motion": "stretches P–O"}, {"frequency_cm-1": 877, "symmetry": "Au", "relative_intensity": 100, "raman_active": false, "kinetic_energy": "O 84%, P 16%", "motion": "stretches P–O"}, {"frequency_cm-1": 1019, "symmetry": "Au", "relative_intensity": 77, "raman_active": false, "kinetic_energy": "O 80%, P 20%", "motion": "stretches P–O"}, {"frequency_cm-1": 1024, "symmetry": "Ag", "relative_intensity": null, "raman_active": true, "kinetic_energy": "O 83%, P 17%", "motion": "stretches P–O"}, {"frequency_cm-1": 1064, "symmetry": "Ag", "relative_intensity": null, "raman_active": true, "kinetic_energy": "O 73%, P 27%", "motion": "stretches P–O"}, {"frequency_cm-1": 1068, "symmetry": "Au", "relative_intensity": 30, "raman_active": false, "kinetic_energy": "O 79%, P 21%", "motion": "stretches P–O"}, {"frequency_cm-1": 1086, "symmetry": "Au", "relative_intensity": 0, "raman_active": false, "kinetic_energy": "O 85%", "motion": "stretches P–O"}, {"frequency_cm-1": 1087, "symmetry": "Ag", "relative_intensity": null, "raman_active": true, "kinetic_energy": "O 84%, P 16%", "motion": "stretches P–O"}, {"frequency_cm-1": 1100, "symmetry": "Ag", "relative_intensity": null, "raman_active": true, "kinetic_energy": "O 80%, P 20%", "motion": "stretches P–O"}, {"frequency_cm-1": 1100, "symmetry": "Au", "relative_intensity": 20, "raman_active": false, "kinetic_energy": "O 75%, P 25%", "motion": "stretches P–O"}, {"frequency_cm-1": 1148, "symmetry": "Au", "relative_intensity": 29, "raman_active": false, "kinetic_energy": "O 69%, P 31%", "motion": "stretches P–O"}, {"frequency_cm-1": 1174, "symmetry": "Ag", "relative_intensity": null, "raman_active": true, "kinetic_energy": "O 68%, P 32%", "motion": "stretches P–O"}, {"frequency_cm-1": 1204, "symmetry": "Au", "relative_intensity": 35, "raman_active": false, "kinetic_energy": "O 58%, P 42%", "motion": "stretches P–O"}, {"frequency_cm-1": 1215, "symmetry": "Ag", "relative_intensity": null, "raman_active": true, "kinetic_energy": "O 58%, P 42%", "motion": "stretches P–O"}, {"frequency_cm-1": 1253, "symmetry": "Ag", "relative_intensity": null, "raman_active": true, "kinetic_energy": "O 55%, P 45%", "motion": "stretches P–O"}, {"frequency_cm-1": 1259, "symmetry": "Au", "relative_intensity": 61, "raman_active": false, "kinetic_energy": "O 54%, P 46%", "motion": "stretches P–O"}, {"frequency_cm-1": 1269, "symmetry": "Ag", "relative_intensity": null, "raman_active": true, "kinetic_energy": "O 54%, P 46%", "motion": "stretches P–O"}, {"frequency_cm-1": 1294, "symmetry": "Au", "relative_intensity": 31, "raman_active": false, "kinetic_energy": "O 55%, P 45%", "motion": "stretches P–O"}]}, "structure": {"cell": {"a": 6.826, "b": 7.158, "c": 7.733, "alpha": 83.95, "beta": 80.48, "gamma": 82.96}, "sites": [["Na", "2i", 0.0354, 0.1299, 0.1555], ["Sr", "2i", 0.4888, 0.769, 0.857], ["P", "2i", 0.1032, 0.6186, 0.2232], ["P", "2i", 0.2975, 0.8356, 0.4442], ["P", "2i", 0.3342, 0.2886, 0.7715], ["O", "2i", 0.1315, 0.3539, 0.6992], ["O", "2i", 0.147, 0.7642, 0.0726], ["O", "2i", 0.1615, 0.4152, 0.2], ["O", "2i", 0.1894, 0.6683, 0.3918], ["O", "2i", 0.2462, 0.8437, 0.6377], ["O", "2i", 0.2699, 0.0087, 0.3228], ["O", "2i", 0.3196, 0.1148, 0.8983], ["O", "2i", 0.416, 0.4436, 0.8423], ["O", "2i", 0.4683, 0.2444, 0.5868]], "relaxed_in": "r²SCAN", "starting_structure": "a calculated one from the Materials Project"}, "ground_state": {"method": "r²SCAN", "program": "dft", "energy_above_hull_meV_per_atom": 0, "magnetic_order": "none"}, "notes_on_the_results": {"notes": ["The Born charges, as means over directions and each element's atoms, are 1.15 for Na, 2.54 for Sr, 3.46 for P and −1.56 for O. A line's dipole needn't follow from the mean Born charges, since their principal values run from 2.93 to 4.25 for P and from −3.64 to −0.82 for O."]}, "run_times": {"this_property": ["r²SCAN DFPT Γ-point phonons, permittivity and Born charges with their ground state (28 atoms, 36 k-points, further k-points of its own for the field's response): 2.7 min on 16 vCPUs (Intel Xeon)."]}}